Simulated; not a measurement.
{"material": "amorphous SiO₂/largely crystalline HfO₂ with an oxide layer of 50% Eu and 50% La", "family": "dipole layers between amorphous silica and largely crystalline hafnia", "design": {"dopant": "La", "codopant": "Eu", "share": 50}, "added_cations_1e14_per_cm2": {"Eu": 3.63, "La": 3.63}, "method": "Learned potentials made this structure. NEP89 quenched the two films, and PET-MAD relaxed them, and then, with every mass set to 25 u, melted the middle of the stack at 5000 K, held it at 3200 K for 4.5 ps, cooled it to 1400 K in 9 ps and then to 100 K, and relaxed it. r²SCAN in VASP at 420 eV (PAW, Γ point, dipole correction) then relaxed it for up to 12 steps, towards 0.12 eV/Å. Atoms tagged 0 stayed where the potentials put them, and those tagged 2 moved as one body. A threshold shift is the vacuum step of a blank, which is the same stack with a layer of HfO₂, less this stack's. The learned potential is poor for open 4f shells, so it melted Y in place of Eu, and only the DFT relaxation tells the two apart. There Eu is trivalent, with its 4f electrons held in the core, so their levels are left out of the gap. Our DFT code has no PAW file of Eu, Gd or Yb with 4f in the core, so VASP calculated these cells. The undoped ones are our DFT code's.", "check_against_measurements": "This method missed its check: for six elements, differences between mean shifts were 0.32 V off, where 0.25 was allowed and predicting no change gives 0.44. That supports a large change's direction, and not its size. The other quantities are unchecked. No measured shift was compared for Eu.", "limits": "There is no silicon channel, gate metal or fixed charge, and the layer was put at the interface by hand. The potentials have no explicit long-range electrostatics. PET-MAD's energies favour large dipoles more than r²SCAN's do, so it probably exaggerates differences between layers. The slab's free faces can set its gap. The melt's height is fixed by an assumed volume for each oxide, which the added thickness mostly repeats.", "note": "This is one small glass. Its step scatters from glass to glass by 0.6 to 1.2 V, depending on the layer, so only the mean of many is a prediction. A state's shares are of its weight inside VASP's PAW spheres, and another division would give other shares.", "zero_of_the_shifts": "The blank only adds HfO₂ to HfO₂, which should shift nothing, yet its vacuum step lies 0.26 ± 0.05 V from that of the stack with no layer, for an unknown cause. So the zero of these shifts is unsure by about that much, and those from the blank were mostly more negative than the measured ones.", "threshold_shift_of_all_cells_V": {"mean": -0.536, "standard_error": 0.068, "cells": 127, "mean_from_the_stack_with_no_layer": -0.275}, "r2SCAN": {"vacuum_step_hafnia_less_silica_eV": -0.719, "slab_gap_eV": 4.349, "highest_filled_state_shares": {"O": 0.86, "Si": 0.0, "Hf": 0.03, "La": 0.03, "Eu": 0.09}, "lowest_empty_state_shares": {"O": 0.1, "Si": 0.0, "Hf": 0.34, "La": 0.46, "Eu": 0.1}, "threshold_shift_V": -0.231, "largest_force_left_eV_per_angstrom": 0.242, "dopants": {"Eu": {"effective_coordination_number": 5.12, "oxygen_bond_angstrom": 2.306, "share_of_its_oxygens_on_Si": 0.35, "share_of_its_oxygens_on_Hf": 0.55}, "La": {"effective_coordination_number": 5.88, "oxygen_bond_angstrom": 2.489, "share_of_its_oxygens_on_Si": 0.44, "share_of_its_oxygens_on_Hf": 0.44}}, "Si_O_Si_bridges": 44, "oxygens_on_one_Si": 8, "O_O_bonds": 0}, "structure_from_the_learned_potentials": {"cell_angstrom": [10.5, 10.5, 29.0], "elements": "O O O O Si O O Si O O O Si O O Si O O Si O O O O O O O O O O Si O Si O Si O O Si O Si O O O O Si O Si O O Si O O Si Si Si O O Si O O O O O Si Si O Si Si O Si Si Si O O O O O O O O O O Hf Hf Hf Hf Hf O Hf O O Hf Hf O O O O O O O O Hf O O O Hf Hf O Hf O O Hf Hf O Hf O O Hf O O O O O O Hf O O Hf Hf Hf O O Hf Hf Hf O Hf O O O O O O O O O O La O Eu O La O O O Eu La O Eu O O O La O O Eu", "tags": "01000010101100001000110010110110011101110110101010101000111111100011011021212121222121112212122222112212122111122221211112211211211122221111122111111111111111111111", "positions_angstrom": [[1.927, 1.31, 7.538], [8.438, 8.714, 12.696], [3.949, 4.829, 5.767], [0.362, 1.265, 5.417], [1.901, 1.433, 5.905], [4.692, 8.739, 5.283], [8.08, 6.113, 12.138], [2.369, 4.428, 5.897], [0.817, 1.375, 12.427], [0.579, 6.617, 7.341], [0.966, 6.762, 11.992], [8.04, 5.492, 10.638], [9.398, 4.539, 7.118], [5.057, 4.369, 7.968], [8.849, 8.543, 5.962], [2.846, 0.21, 5.391], [0.874, 9.336, 12.032], [0.757, 1.27, 8.654], [10.086, 7.746, 5.241], [2.122, 8.178, 5.762], [9.297, 0.264, 11.284], [8.917, 4.108, 10.712], [7.41, 8.107, 5.33], [7.438, 3.297, 8.343], [5.508, 2.94, 10.292], [5.612, 6.641, 6.576], [4.895, 7.894, 9.384], [2.484, 8.122, 10.281], [5.364, 5.053, 6.537], [0.799, 3.908, 11.769], [5.134, 2.83, 11.906], [6.166, 9.104, 7.401], [8.04, 3.655, 6.866], [4.629, 1.254, 11.934], [0.409, 5.159, 9.455], [9.017, 7.961, 9.134], [9.86, 1.13, 7.85], [0.411, 0.242, 11.361], [6.212, 3.213, 13.082], [0.426, 2.625, 9.518], [2.357, 2.89, 5.343], [7.977, 8.892, 9.982], [8.175, 7.234, 13.378], [6.804, 4.389, 6.056], [0.486, 2.867, 13.024], [1.598, 4.3, 7.352], [4.474, 9.127, 11.686], [5.981, 8.136, 6.093], [6.756, 10.446, 11.684], [1.528, 5.65, 5.142], [5.216, 10.47, 11.172], [9.491, 1.085, 6.263], [6.118, 3.909, 9.152], [8.904, 10.156, 5.811], [3.611, 9.394, 7.589], [0.962, 7.053, 5.823], [3.809, 3.618, 12.38], [10.456, 8.218, 9.827], [8.629, 6.44, 9.473], [1.082, 0.271, 9.88], [6.575, 5.167, 10.077], [8.112, 9.673, 11.394], [4.018, 7.845, 10.758], [8.875, 8.168, 7.537], [4.966, 9.235, 8.48], [0.256, 5.11, 7.856], [4.159, 6.501, 11.559], [10.48, 3.905, 10.363], [3.306, 9.262, 5.989], [1.057, 8.003, 11.018], [5.143, 10.476, 9.53], [8.444, 2.309, 6.043], [2.48, 6.44, 23.796], [9.669, 4.165, 16.269], [2.475, 1.19, 23.799], [2.069, 7.939, 18.978], [5.977, 8.88, 23.854], [0.606, 2.741, 18.148], [4.224, 1.23, 21.844], [7.672, 0.025, 18.153], [9.478, 5.069, 22.324], [4.228, 2.483, 23.429], [0.729, 7.732, 23.426], [9.396, 4.027, 18.391], [7.726, 7.733, 23.426], [9.248, 0.611, 15.53], [0.776, 6.706, 19.767], [9.391, 0.057, 20.156], [7.727, 1.233, 21.844], [0.728, 2.482, 23.427], [0.687, 1.335, 19.733], [2.478, 8.88, 23.858], [1.555, 3.217, 14.17], [0.729, 3.954, 22.038], [0.724, 1.231, 21.842], [2.478, 3.631, 23.856], [9.476, 6.437, 23.796], [7.725, 6.482, 21.842], [2.321, 3.916, 16.498], [2.2, 9.322, 17.42], [5.976, 6.439, 23.796], [9.478, 3.628, 23.85], [2.558, 7.954, 16.011], [2.48, 10.319, 22.33], [9.383, 9.249, 18.42], [5.977, 1.19, 23.799], [5.977, 5.069, 22.325], [9.458, 5.312, 20.13], [0.01, 8.41, 16.903], [7.707, 6.612, 19.687], [4.157, 1.032, 19.732], [7.727, 9.205, 22.038], [5.978, 10.319, 22.329], [9.478, 8.877, 23.85], [5.978, 3.631, 23.853], [7.658, 1.455, 19.65], [4.225, 6.48, 21.839], [7.719, 7.998, 18.172], [4.268, 4.702, 18.322], [2.505, 5.43, 20.146], [6.035, 5.256, 20.183], [4.227, 3.953, 22.039], [4.227, 7.731, 23.426], [2.394, 0.098, 20.298], [5.74, 2.384, 19.255], [7.728, 2.483, 23.427], [5.907, 9.042, 18.329], [6.107, 3.845, 17.75], [4.228, 9.203, 22.04], [5.808, 5.002, 15.955], [2.333, 4.061, 18.464], [4.456, 6.374, 19.62], [9.479, 10.318, 22.327], [0.731, 9.205, 22.04], [2.478, 5.068, 22.326], [7.727, 3.955, 22.037], [9.373, 2.575, 19.918], [5.754, 2.428, 16.279], [5.962, 10.483, 20.14], [9.606, 7.838, 19.808], [0.715, 5.426, 18.173], [9.478, 1.186, 23.799], [0.726, 6.48, 21.842], [2.667, 2.45, 19.558], [7.672, 5.189, 18.179], [1.076, 6.026, 15.81], [3.257, 5.746, 14.526], [0.432, 2.233, 15.967], [7.9, 2.639, 17.862], [0.081, 9.426, 14.76], [6.822, 6.962, 14.209], [1.599, 0.203, 15.863], [4.777, 7.36, 17.819], [7.136, 0.718, 16.148], [7.844, 4.451, 14.502], [4.018, 10.187, 18.175], [4.968, 7.116, 15.603], [6.004, 9.33, 16.281], [0.614, 10.468, 18.294], [5.946, 7.759, 19.992], [4.065, 3.522, 14.88], [9.533, 3.014, 13.661], [9.445, 6.851, 14.328], [2.621, 5.41, 12.444]]}, "structure_after_r2SCAN": {"cell_angstrom": [10.5, 10.5, 29.0], "elements": "O O O O Si O O Si O O O Si O O Si O O Si O O O O O O O O O O Si O Si O Si O O Si O Si O O O O Si O Si O O Si O O Si Si Si O O Si O O O O O Si Si O Si Si O Si Si Si O O O O O O O O O O Hf Hf Hf Hf Hf O Hf O O Hf Hf O O O O O O O O Hf O O O Hf Hf O Hf O O Hf Hf O Hf O O Hf O O O O O O Hf O O Hf Hf Hf O O Hf Hf Hf O Hf O O O O O O O O O O La O Eu O La O O O Eu La O Eu O O O La O O Eu", "tags": "01000010101100001000110010110110011101110110101010101000111111100011011021212121222121112212122222112212122111122221211112211211211122221111122111111111111111111111", "positions_angstrom": [[1.927, 1.31, 7.538], [8.456, 8.433, 12.737], [3.949, 4.829, 5.767], [0.362, 1.265, 5.417], [1.901, 1.433, 5.905], [4.692, 8.739, 5.283], [8.158, 5.953, 11.978], [2.369, 4.428, 5.897], [0.845, 1.316, 12.272], [0.579, 6.617, 7.341], [0.858, 6.701, 12.048], [8.004, 5.364, 10.503], [9.398, 4.539, 7.118], [5.057, 4.369, 7.968], [8.849, 8.543, 5.962], [2.846, 0.21, 5.391], [0.944, 9.237, 11.957], [0.757, 1.27, 8.654], [10.086, 7.746, 5.241], [2.122, 8.178, 5.762], [9.267, 0.046, 11.359], [8.846, 3.963, 10.507], [7.41, 8.107, 5.33], [7.438, 3.297, 8.343], [5.454, 2.794, 10.189], [5.612, 6.641, 6.576], [4.861, 7.852, 9.326], [2.422, 7.843, 10.206], [5.364, 5.053, 6.537], [0.64, 3.878, 11.734], [5.071, 2.681, 11.793], [6.166, 9.104, 7.401], [8.04, 3.655, 6.866], [4.638, 1.098, 11.931], [0.399, 5.152, 9.457], [8.96, 7.856, 9.116], [9.86, 1.13, 7.85], [0.385, 0.118, 11.318], [6.136, 3.068, 12.952], [0.513, 2.625, 9.488], [2.357, 2.89, 5.343], [7.917, 8.713, 10.033], [8.202, 6.893, 13.316], [6.804, 4.389, 6.056], [0.338, 2.745, 12.897], [1.598, 4.3, 7.352], [4.317, 9.02, 11.61], [5.981, 8.136, 6.093], [6.705, 10.142, 11.812], [1.528, 5.65, 5.142], [5.205, 10.303, 11.198], [9.491, 1.085, 6.263], [6.082, 3.832, 9.129], [8.904, 10.156, 5.811], [3.611, 9.394, 7.589], [0.962, 7.053, 5.823], [3.696, 3.401, 12.211], [10.388, 8.086, 9.832], [8.549, 6.311, 9.308], [0.988, 0.18, 9.811], [6.491, 5.069, 10.093], [8.096, 9.44, 11.473], [3.979, 7.703, 10.686], [8.875, 8.168, 7.537], [4.966, 9.235, 8.48], [0.256, 5.11, 7.856], [4.206, 6.388, 11.522], [10.429, 3.862, 10.294], [3.306, 9.262, 5.989], [1.011, 7.866, 10.99], [5.208, 10.421, 9.56], [8.444, 2.309, 6.043], [2.255, 5.803, 23.521], [9.448, 3.642, 16.12], [2.251, 0.554, 23.524], [1.941, 7.281, 18.766], [5.753, 8.243, 23.58], [0.394, 2.165, 17.96], [4.0, 0.594, 21.57], [7.486, -0.563, 17.928], [9.254, 4.432, 22.049], [4.004, 1.847, 23.154], [0.504, 7.096, 23.151], [9.185, 3.428, 18.195], [7.502, 7.096, 23.151], [9.15, 0.064, 15.296], [0.572, 6.106, 19.525], [9.175, -0.568, 19.911], [7.502, 0.596, 21.569], [0.504, 1.846, 23.152], [0.479, 0.721, 19.492], [2.254, 8.244, 23.583], [1.354, 3.152, 14.061], [0.505, 3.317, 21.763], [0.499, 0.595, 21.568], [2.254, 2.995, 23.581], [9.252, 5.8, 23.522], [7.501, 5.846, 21.567], [2.195, 3.284, 16.346], [2.026, 8.779, 17.283], [5.752, 5.803, 23.521], [9.254, 2.992, 23.575], [2.26, 7.532, 15.768], [2.256, 9.682, 22.054], [9.166, 8.641, 18.188], [5.753, 0.554, 23.524], [5.753, 4.432, 22.05], [9.25, 4.694, 19.893], [-0.172, 7.803, 16.748], [7.492, 6.015, 19.447], [3.953, 0.436, 19.494], [7.503, 8.569, 21.764], [5.753, 9.683, 22.054], [9.254, 8.24, 23.575], [5.754, 2.994, 23.578], [7.457, 0.842, 19.419], [4.001, 5.844, 21.564], [7.5, 7.409, 17.953], [4.049, 4.138, 18.106], [2.278, 4.808, 19.919], [5.811, 4.655, 19.903], [4.003, 3.317, 21.764], [4.003, 7.094, 23.151], [2.187, -0.534, 20.025], [5.535, 1.776, 19.051], [7.504, 1.847, 23.152], [5.722, 8.477, 18.136], [5.898, 3.292, 17.607], [4.003, 8.567, 21.765], [5.675, 4.513, 15.81], [2.126, 3.456, 18.28], [4.219, 5.804, 19.372], [9.255, 9.682, 22.052], [0.507, 8.568, 21.765], [2.254, 4.432, 22.051], [7.503, 3.319, 21.762], [9.161, 1.947, 19.691], [5.515, 1.935, 16.108], [5.757, 9.866, 19.889], [9.407, 7.214, 19.546], [0.514, 4.819, 17.963], [9.254, 0.55, 23.524], [0.502, 5.843, 21.567], [2.468, 1.815, 19.306], [7.481, 4.609, 17.962], [0.9, 5.504, 15.666], [3.173, 5.362, 14.444], [0.289, 1.716, 15.732], [7.676, 2.061, 17.657], [0.087, 8.868, 14.61], [6.847, 6.544, 14.104], [1.516, -0.29, 15.759], [4.543, 6.834, 17.616], [6.982, 0.21, 15.91], [7.694, 4.107, 14.47], [3.845, 9.614, 17.952], [4.867, 6.685, 15.407], [5.822, 8.795, 16.099], [0.397, 9.859, 18.083], [5.736, 7.151, 19.76], [3.914, 3.114, 14.742], [9.358, 2.687, 13.46], [9.461, 6.458, 14.247], [2.573, 5.266, 12.339]]}, "run_times": ["melt and quench of 2 cells with the learned potential PET-MAD, 64 runs (164 atoms): 2,066 to 4,894 s each on 4 vCPUs (AMD EPYC, Intel Xeon).", "r²SCAN relaxation in VASP, 127 runs (164 atoms): 2,316 to 6,812 s each on 16 vCPUs (AMD EPYC, Intel Xeon).", "HSE06 single point in VASP, 4 runs (164 atoms): 1,960 to 2,099 s each on 16 vCPUs (AMD EPYC)."]}